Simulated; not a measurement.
{"formula": "Sr2CuSi2O7", "space_group": "P-42_1m", "property": "magnetic ground state among collinear orders", "method": {"name": "r²SCAN", "program": "dft", "known_error": "On insulators without a U in our tests, it told rightly whether a magnet has a net moment or is an antiferromagnet in 124 of 135, missed measured ordered moments by 0.4 μB on average, and gave an order to 9 of 22 that really have none."}, "notes": ["The moments are spins alone, and a site's is that within a sphere whose radius is about 0.4 of its atom's shortest bond.", "A label such as O3 counts that element's sites, in the structure's order."], "caution": "Some of these results are doubtful; see the notes after them.", "structure": {"cell": {"a": 8.126, "c": 5.047}, "sites": [["Sr", "4e", 0.1662, 0.6662, 0.4918], ["Cu", "2a", 0, 0, 0], ["Si", "4e", 0.3637, 0.8637, 0.0364], ["O", "2c", 0, 0.5, 0.8488], ["O", "4e", 0.3651, 0.8651, 0.7194], ["O", "8f", 0.081, 0.1931, 0.8219]], "relaxed_in": "r²SCAN", "starting_structure": "a calculated one from the Materials Project"}, "values": {"magnetic_order": "antiferromagnetic", "kind_of_order_is_decided_in_this_method": true, "net_moment_μB_per_formula_unit": 0.0, "site_moments_μB": {"Cu": [0.69, -0.69], "O3": [0.05, -0.05]}, "list_of_orders": [{"order": "the ground state's order (spins opposed in none of the Cu–Cu pairs at 5.05 Å and all at 5.75 Å)", "energy_meV_per_magnetic_atom": -3.7}, {"order": "spins opposed in all of the Cu–Cu pairs at 5.05 Å and all at 5.75 Å", "energy_meV_per_magnetic_atom": -3.7}, {"order": "spins opposed in all of the Cu–Cu pairs at 5.05 Å and half at 5.75 Å", "energy_meV_per_magnetic_atom": -1.9}, {"order": "spins opposed in none of the Cu–Cu pairs at 5.05 Å and half at 5.75 Å", "energy_meV_per_magnetic_atom": -1.8}, {"order": "parallel spins", "energy_meV_per_magnetic_atom": 0}]}, "ground_state": {"method": "r²SCAN", "program": "dft", "energy_above_hull_meV_per_atom": 37}, "notes_on_the_results": {"notes": ["By their coarse meshes of k-points, the list's energies can be several meV off.", "Spins are parallel out to 5.05 Å, and opposed in all of the Cu–Cu pairs at 5.75 Å and in all at 7.65 Å. The spins form alternating (100) layers, 4.1 Å apart.", "This is the lowest state found from seven collinear starts. The list's distances and energies, per Cu, are from rougher runs with fewer k-points, on the structure relaxed from parallel spins. With the full k-points, and relaxed only where that promised a gain, this state lies 3.5 meV per Cu below parallel spins. The list leaves out further states, from 0.0 up.", "Without a U, the gap in r²SCAN of a compound with moments on an open d shell can be several times too narrow."]}}